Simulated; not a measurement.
{"property": "formation energy and charge levels of a defect in a 2D semiconductor or insulator", "host": "monolayer SnS₂ (1T)", "formula": "SnS2", "defect": "C on a site of S beside a vacancy on a site of S across the layer", "symbol": "C_S–v_S(across)", "series": ["Atoms on a site of S, beside a vacancy on a site of S across the layer, in monolayer SnS₂, with what is put in changing", "Monolayers with C on the site of an anion beside a vacancy on the site of an anion across the layer, with the host changing"], "method": "Plane-wave PAW DFT in our DFT code, on a free-standing monolayer that repeats only in its plane, with no symmetry and no vibrations. r²SCAN+rVV10 made 72 rough relaxations in a cell of 36 sites at one k-point, from different sites, remade bonds, random moves and net spins, and from the lowest neutral shapes among 120 relaxations in a learned potential. The search had no starts from the learned potential PET-MAD. In 3,051 other cases its starts gave a neutral form over 0.1 eV (4% of a typical gap) below the other first starts' in 1.0%, and such a form of another defect in 2.4%. That test covered only neutral states. r²SCAN+rVV10 relaxed the lowest few at each charge in the main cell of 108 sites at Γ, and HSE06, which has no dispersion here, relaxed the lowest few of those, and each charge's shape at the next. r²SCAN+rVV10 also tried HSE06's lowest. rev-vdW-DF2 relaxed only r²SCAN+rVV10's lowest, or failing that HSE06's. Each of these three functionals has its own lattice, which is held. Forces were brought under 0.025 eV/Å. The charges from −2 to +2 were tried. The screened hybrid is a single point on HSE06's structure. It is r²SCAN with a share of exact exchange that follows the sheet's calculated screening, from 13% at short range to 100% at long range. Spin–orbit coupling is only in the values that name it, which are single points with any moment along the normal. Each listed charge's lowest state in the main cell was tested by our DFT code's search for lower electronic states. A charged cell is corrected to a lone defect by our own form of the dielectric-slab correction (after Komsa and others, Phys. Rev. X 4, 031044), with r²SCAN+rVV10's static polarisabilities and the far atoms' potentials.", "lab_check_and_known_error": "This kind missed its lab check for levels, sites and ionisation energies, and passed it for the type of doping. The levels were measured by tunnelling in Mo and W dichalcogenides on substrates, while these sheets are free, and are themselves uncertain by 0.1 to 0.35 eV. With spin–orbit shifts added, HSE06's one-electron levels missed 21 measured depths by 0.30 eV on average (14% of the gap, against a mark of 10%), mostly by being shallower, and ordered 87% of clearly different pairs rightly. Its charge transition levels missed 12 by 0.29 eV (15%), the screened hybrid's by 0.27 (14%), and both ordered only 55% rightly. HSE06 had the measured type of doping in 24 of 26 cases, and the site, shape or spin in 10 of 14, some of them measured on thicker crystals, and two hosts' ionisation energies missed by 3% on average. Before doubtful measurements were set aside those were 25 of 29, 10 of 15 and, for three hosts, 6%. No formation energy was checked against a measurement. In r²SCAN+rVV10, and mostly in Mo and W dichalcogenides, a cell about twice as large moved formation energies and levels by 0.02 eV on average (under 1% of the mean energy or gap), though a shallow carrier's can move by 0.2. In that functional VASP repeated 49 formation energies to 0.02 eV on average (0.7% of their mean size), and 99 levels to under 0.01 eV (0.3% of the gap). In 59 cases from across this kind, a search with three times the starts found an HSE06 state that was over 0.1 eV lower (4% of a typical gap) at 10 of 195 charges, by up to 0.85 eV, though at none in a Mo or W dichalcogenide.", "definitions": "A defect counts as named while its guests stay near their sites and no other atom leaves its own by most of a bond. Other defects of the same atoms, such as swaps, weren't searched in full. Charge transition levels are thermodynamic, between the lowest shapes and spins found at each charge, and include the weakly screened energy of charging a sheet in vacuum. Of the band gaps, only the screened hybrid's and G₀W₀'s have that energy too, so a level just beyond another method's edge (a negative depth) can be inside a free sheet's gap. The screened hybrid's depths can be a few tenths of an eV too large, as its gap is mostly wider than G₀W₀'s and lacks spin–orbit coupling. A substrate or a dielectric would narrow the gap, and make donors and acceptors shallower. A carrier spreads over the cell if its mean weight on the outer half of the atoms is over 60% of that on all. A charge that is only such a carrier isn't counted, and a method that doesn't hold a charge has no value for its levels. A defect that is positive at mid-gap acts as a donor, and one that is negative as an acceptor, while a neutral one may still be a deep trap. There two charges are given where a level lies within 0.1 eV, and a neutral defect's spread carrier counts as given up. The screening length is 2π times the in-plane polarisability. One-electron levels are Kohn–Sham eigenvalues above that method's valence band, aligned by the far atoms with no charge correction. They're among the ten bands on either side of the last filled one, less those that spread over the cell. Without spin or spin–orbit coupling each holds two electrons. HSE06's solid reservoirs have r²SCAN+rVV10's cells, which are scaled to its own minimum unless they hold layers, chains or molecules. In a limit that is rich in one of the host's elements, the monolayer sets the other's, and no further compound is considered. A method in which the monolayer is unstable against its elements has no such limits. Heights count from the bent sheet, and nearest atoms are in Å from the defect's middle, with z along the normal. Moments are Hirshfeld's. A small v is a vacancy.", "notes": ["In HSE06 and r²SCAN+rVV10 neutral C_S–v_S(across) is metastable, since the same atoms are lower as another defect, which is described at the end. No barrier between them was calculated, and no other neutral value is of that form.", "The charge +3 wasn't tried, and may be stable too.", "In HSE06 the charge -1 is stable over less than 0.15 eV, which is within the method's error."], "host_values": {"lattice_constants_Å": {"HSE06": [3.66], "r²SCAN+rVV10": [3.655], "rev-vdW-DF2": [3.683]}, "bonds_in_HSE06_Å": {"Sn–S": [2.56]}, "band_gap_eV": {"HSE06": 2.52, "screened hybrid": 3.58, "r²SCAN+rVV10": 1.95, "rev-vdW-DF2": 1.48, "r²SCAN+rVV10 with spin–orbit coupling": 1.96, "G₀W₀ from r²SCAN, on HSE06's structure": 3.38}, "valence_band_from_the_vacuum_eV": {"HSE06": -7.44, "screened hybrid": -8.03, "r²SCAN+rVV10": -7.11, "rev-vdW-DF2": -6.95, "r²SCAN+rVV10 with spin–orbit coupling": -7.11}, "static_screening_length_in_r²SCAN+rVV10_Å": 46.2, "carriers_trapped_by_the_perfect_sheet": {"about": "In the same cells and methods, the sheet with no defect was searched for a pair of holes or of electrons that traps itself, from joined atoms and broken bonds, and in HSE06 for a single carrier, from a few distortions. A positive depth means that they are lower trapped than in the band, and a negative one that the state is metastable. No barrier to trapping was calculated, and none of this was checked against a measurement.", "states": [{"carriers": "two holes", "structure_in_HSE06": "Of the host's atoms, these have drawn together: S–S from 3.66 to 2.11 Å. Of the host's atoms, these have drawn apart: S–Sn from 2.56 to 3.73 Å and S–Sn from 2.56 to 3.74 Å. The sheet bends by 0.2 Å across the cell.", "transition": "(+2/0)", "above_the_valence_band_eV": {"HSE06": 0.08, "screened hybrid": 0.51, "r²SCAN+rVV10": -0.37}}]}, "formation_energy_eV_per_formula_unit": {"HSE06": -1.36, "r²SCAN+rVV10": -1.38, "rev-vdW-DF2": -1.11}}, "formation_energy_when_neutral_eV": {"caution": "Some of these results are doubtful; see the notes after them.", "from graphite and α-S": {"HSE06": 5.71, "r²SCAN+rVV10": 5.87, "rev-vdW-DF2": 5.38}, "on the two limits": "They are lower bounds, since a guest's own compounds with the host's elements may form first, which can raise them by several eV.", "Sn-rich, with C from graphite": {"HSE06": 4.35, "r²SCAN+rVV10": 4.49, "rev-vdW-DF2": 4.27}, "S-rich, with C from graphite": {"HSE06": 5.71, "r²SCAN+rVV10": 5.87, "rev-vdW-DF2": 5.38}, "notes_on_the_results": {"caution": ["At the charge 0 the same atoms were 0.6 eV lower as another defect, in HSE06, which isn't counted."]}}, "energy_to_part_it_into_its_two_neutral_defects_eV": {"HSE06": 1.18, "r²SCAN+rVV10": 1.29, "rev-vdW-DF2": 0.78}, "charge_with_the_Fermi_level_at_mid_gap": {"HSE06": "+1", "screened hybrid": "+1", "r²SCAN+rVV10": "+1", "rev-vdW-DF2": "+1"}, "charges_stable_within_the_gap": {"HSE06": [2, 1, 0, -1], "screened hybrid": [2, 1, 0, -1]}, "charge_transition_levels": [{"transition": "(+2/+1)", "from_the_vacuum_eV": {"HSE06": -6.54, "screened hybrid": -6.79, "r²SCAN+rVV10": -6.71, "rev-vdW-DF2": -6.43, "r²SCAN+rVV10 with spin–orbit coupling": -6.7}, "above_the_valence_band_eV": {"HSE06": 0.9, "screened hybrid": 1.23, "r²SCAN+rVV10": 0.41, "rev-vdW-DF2": 0.51, "r²SCAN+rVV10 with spin–orbit coupling": 0.41}, "below_the_conduction_band_eV": {"HSE06": 1.62, "screened hybrid": 2.35, "r²SCAN+rVV10": 1.55, "rev-vdW-DF2": 0.97, "r²SCAN+rVV10 with spin–orbit coupling": 1.55}}, {"transition": "(+1/0)", "caution": "Some of these results are doubtful; see the notes after them.", "from_the_vacuum_eV": {"HSE06": -5.82, "screened hybrid": -5.83, "r²SCAN+rVV10": -5.86, "rev-vdW-DF2": -6.09, "r²SCAN+rVV10 with spin–orbit coupling": -5.85}, "above_the_valence_band_eV": {"HSE06": 1.62, "screened hybrid": 2.19, "r²SCAN+rVV10": 1.26, "rev-vdW-DF2": 0.86, "r²SCAN+rVV10 with spin–orbit coupling": 1.26}, "below_the_conduction_band_eV": {"HSE06": 0.9, "screened hybrid": 1.39, "r²SCAN+rVV10": 0.7, "rev-vdW-DF2": 0.63, "r²SCAN+rVV10 with spin–orbit coupling": 0.7}, "notes_on_the_results": {"caution": ["At the charge 0 the same atoms were 0.6 eV lower as another defect, in HSE06, which isn't counted."]}}, {"transition": "(0/-1)", "caution": "Some of these results are doubtful; see the notes after them.", "from_the_vacuum_eV": {"HSE06": -5.05, "screened hybrid": -5.17, "r²SCAN+rVV10": -5.12, "rev-vdW-DF2": -5.23, "r²SCAN+rVV10 with spin–orbit coupling": -5.11}, "above_the_valence_band_eV": {"HSE06": 2.39, "screened hybrid": 2.86, "r²SCAN+rVV10": 2.0, "rev-vdW-DF2": 1.72, "r²SCAN+rVV10 with spin–orbit coupling": 2.0}, "below_the_conduction_band_eV": {"HSE06": 0.13, "screened hybrid": 0.73, "r²SCAN+rVV10": -0.04, "rev-vdW-DF2": -0.24, "r²SCAN+rVV10 with spin–orbit coupling": -0.04}, "notes_on_the_results": {"caution": ["At the charge 0 the same atoms were 0.6 eV lower as another defect, in HSE06, which isn't counted."]}}, {"transition": "(-1/-2)", "from_the_vacuum_eV": {"HSE06": -4.4, "screened hybrid": -4.39, "r²SCAN+rVV10": -4.39, "rev-vdW-DF2": -4.66, "r²SCAN+rVV10 with spin–orbit coupling": -4.39}, "above_the_valence_band_eV": {"HSE06": 3.04, "screened hybrid": 3.64, "r²SCAN+rVV10": 2.72, "rev-vdW-DF2": 2.28, "r²SCAN+rVV10 with spin–orbit coupling": 2.72}, "below_the_conduction_band_eV": {"HSE06": -0.52, "screened hybrid": -0.05, "r²SCAN+rVV10": -0.77, "rev-vdW-DF2": -0.8, "r²SCAN+rVV10 with spin–orbit coupling": -0.77}}], "agreement_of_the_methods": "HSE06, r²SCAN+rVV10 and rev-vdW-DF2 agree on the sign of the formation energy from the elements, and span 0.49 eV, or 8% of the largest. HSE06, screened hybrid, r²SCAN+rVV10 and rev-vdW-DF2 agree on its charge at mid-gap. From the vacuum, the 4 functionals' (+2/+1) levels span 0.36 eV, or 14% of HSE06's gap. From the vacuum, the 4 functionals' (+1/0) levels span 0.27 eV, or 11% of HSE06's gap. From the vacuum, the 4 functionals' (0/-1) levels span 0.18 eV, or 7% of HSE06's gap. From the vacuum, the 4 functionals' (-1/-2) levels span 0.27 eV, or 11% of HSE06's gap.", "states": [{"charge": 2, "method": "HSE06", "net_spin_μB": 0, "structure": "One C lies 1.59 Å inwards and 0.42 Å sideways from a site of S, with 1 S at 1.86 Å and 3 Sn at 2.15 and 2.29 (×2) Å. A site of S is empty, and around it Sn–Sn is 3.82, 3.87 and 4.20 Å, against 3.66 Å in the perfect sheet. The two sites are 3.59 Å apart. The sheet bends by 0.4 Å across the cell.", "Bader_charges_e": ["C -1.06"], "one_electron_levels_in_the_gap_eV": {"HSE06": ["0.34: filled, 67% on S, 21% on C, 13% on Sn"], "r²SCAN+rVV10 with spin–orbit coupling": ["0.29 (×2): filled"]}, "charge_correction_eV": 2.4, "nearest_atoms": ["C -0.46 0.59 -0.10", "S -0.53 1.87 -1.45", "Sn 1.35 1.30 0.80", "Sn -0.85 -1.63 -0.42", "Sn -2.66 1.23 -0.13", "Sn 3.23 -2.01 0.47", "S -2.81 -0.76 -1.76", "S 1.01 -2.61 1.22", "S -2.43 -2.72 1.20", "S 2.85 2.14 -1.00", "S -0.61 -3.80 -1.68", "S -2.51 3.26 1.37", "S 4.70 -0.81 -1.11", "S 3.09 -3.85 -1.33", "S -4.38 0.19 1.37", "S 1.08 3.50 1.77", "Sn -0.70 4.37 0.03", "S 3.13 0.13 1.97"], "next_states_found": [{"higher_by_eV": {"HSE06": 0.1}, "net_spin_μB": 0, "structure": "One S lies 0.17 Å outwards and 1.09 Å sideways from a site of S, with 1 C at 1.74 Å and 1 Sn at 2.45 Å. From it, that site's other neighbours are 2 Sn at 2.99 and 3.83 Å. One C lies 0.90 Å inwards and 1.37 Å sideways from a site of S, with 1 S at 1.74 Å and 2 Sn at 2.06 and 2.12 Å. From it, that site's other neighbours are 1 Sn at 3.86 Å. A site of S is empty, and around it Sn–Sn is 3.73, 3.84 and 4.48 Å, against 3.66 Å in the perfect sheet. The sheet bends by 0.6 Å across the cell."}, {"higher_by_eV": {"HSE06": 1.48}, "net_spin_μB": 2, "structure": "One C lies 1.05 Å inwards from a site of S, with 3 Sn at 2.19 (×2) and 2.21 Å. A site of S is empty, and around it Sn–Sn is 3.93 and 4.05 (×2) Å, against 3.66 Å in the perfect sheet. The two sites are 3.59 Å apart. The sheet bends by 0.1 Å across the cell."}]}, {"charge": 1, "method": "HSE06", "net_spin_μB": 1, "structure": "One C lies 0.96 Å inwards and 0.12 Å sideways from a site of S, with 3 Sn at 2.13 (×2) and 2.24 Å. A site of S is empty, and around it Sn–Sn is 3.88 and 4.07 (×2) Å, against 3.66 Å in the perfect sheet. The two sites are 3.59 Å apart. The sheet bends by 0.2 Å across the cell.", "largest_moments_μB": ["C 0.70", "S 0.06", "S 0.06", "Sn 0.05", "Sn 0.05"], "Bader_charges_e": ["C -1.08"], "one_electron_levels_in_the_gap_eV": {"HSE06": ["0.07: up, filled, 61% on S, 32% on C, 8% on Sn", "0.09: down, filled, 82% on S, 9% on Sn, 8% on C", "2.47: down, empty, 54% on S, 31% on Sn, 15% on C"], "r²SCAN+rVV10 with spin–orbit coupling": ["0.08: filled", "0.11: filled", "1.88: empty"]}, "charge_correction_eV": 0.61, "nearest_atoms": ["C -0.86 0.50 0.47", "Sn -1.16 -1.57 0.07", "Sn 0.78 1.79 0.07", "Sn -2.72 1.57 -0.21", "Sn 2.90 -1.67 0.43", "S -0.92 2.81 -1.63", "S -2.90 -0.61 -1.63", "S 2.64 2.57 -1.41", "S -0.91 -3.57 -1.41", "S 0.82 -2.54 1.50", "S 2.61 0.56 1.50", "S 2.72 -3.56 -1.26", "S 4.44 -0.57 -1.26", "S -2.76 3.67 1.32", "S -4.56 0.56 1.32", "S 0.81 3.79 1.47", "S -2.87 -2.60 1.47"], "next_states_found": [{"higher_by_eV": {"HSE06": 0.27}, "net_spin_μB": 1, "structure": "One C lies 1.77 Å inwards and 0.72 Å sideways from a site of S, with 1 S at 1.78 Å and 2 Sn at 2.15 and 2.19 Å. From it, that site's other neighbours are 1 Sn at 2.64 Å. A site of S is empty, and around it Sn–Sn is 3.95, 3.97 and 4.16 Å, against 3.66 Å in the perfect sheet. The two sites are 3.59 Å apart. The sheet bends by 0.5 Å across the cell."}]}, {"charge": 0, "method": "HSE06", "net_spin_μB": 0, "structure": "One C lies 0.77 Å inwards and 0.07 Å sideways from a site of S, with 3 Sn at 2.08 (×2) and 2.20 Å. A site of S is empty, and around it Sn–Sn is 3.69 and 4.04 (×2) Å, against 3.66 Å in the perfect sheet. The two sites are 3.59 Å apart. The sheet bends by 0.2 Å across the cell.", "Bader_charges_e": ["C -1.27"], "one_electron_levels_in_the_gap_eV": {"HSE06": ["0.10: filled, 92% on S, 8% on Sn", "0.14: filled, 81% on S, 10% on Sn, 9% on C", "0.19: filled, 79% on S, 11% on C, 10% on Sn", "1.24: filled, 55% on C, 32% on S, 13% on Sn"], "r²SCAN+rVV10 with spin–orbit coupling": ["0.10 (×2): filled", "0.16 (×4): filled", "1.20 (×2): filled"]}, "nearest_atoms": ["C -0.88 0.51 0.65", "Sn -1.12 -1.48 0.09", "Sn 0.73 1.71 0.09", "Sn -2.61 1.51 -0.27", "Sn 2.90 -1.68 0.48", "S -0.89 2.87 -1.68", "S -2.93 -0.67 -1.68", "S 2.64 2.54 -1.36", "S -0.88 -3.56 -1.36", "S 2.74 -3.56 -1.23", "S 4.45 -0.59 -1.23", "S 0.85 -2.56 1.55", "S 2.65 0.55 1.55", "S -2.74 3.66 1.29", "S -4.54 0.54 1.29", "S 0.83 3.78 1.46", "S -2.86 -2.61 1.46"], "next_states_found": [{"higher_by_eV": {"HSE06": 0.11}, "net_spin_μB": 0, "structure": "One Sn lies 0.25 Å beyond the sheet's outer plane of atoms, with 1 C at 2.49 Å and 2 S at 2.56 and 2.85 Å. One C lies 2.07 Å inwards and 0.80 Å sideways from a site of S, with 1 S at 1.78 Å and 3 Sn at 2.16, 2.19 and 2.49 Å. A site of Sn is empty, and around it S–S is 3.44, 3.51, 3.74, 3.82 and 3.90 Å, against 3.59 and 3.66 Å in the perfect sheet. A site of S is empty, and around it Sn–Sn is 3.85 Å, against 3.66 Å in the perfect sheet. The sheet bends by 0.3 Å across the cell."}, {"higher_by_eV": {"HSE06": 0.25}, "net_spin_μB": 0, "structure": "One C lies 0.89 Å inwards and 0.15 Å sideways from a site of S, with 3 Sn at 2.14 (×2) and 2.24 Å. A site of S is empty, and around it Sn–Sn is 3.80 (×2) and 3.87 Å, against 3.66 Å in the perfect sheet. The two sites are 3.59 Å apart. Its moments are opposed (a broken-symmetry state), so this isn't a true gap between multiplets."}]}, {"charge": -1, "method": "HSE06", "net_spin_μB": 1, "structure": "One C lies 0.82 Å inwards and 0.16 Å sideways from a site of S, with 3 Sn at 2.15 (×2) and 2.23 Å. A site of S is empty, and around it Sn–Sn is 3.63 (×2) and 3.85 Å, against 3.66 Å in the perfect sheet. The two sites are 3.59 Å apart.", "largest_moments_μB": ["C 0.70", "S 0.06", "S 0.06"], "Bader_charges_e": ["C -1.09"], "one_electron_levels_in_the_gap_eV": {"HSE06": ["0.13 (×2): up, filled, 86% on S, 8% on Sn, 6% on C", "0.18 (×2): up, filled, 71% on S, 21% on C, 8% on Sn", "1.17: up, filled, 65% on S, 33% on Sn", "0.15: down, filled, 92% on S, 7% on Sn", "0.20: down, filled, 80% on S, 10% on C, 9% on Sn", "0.28: down, filled, 80% on S, 11% on C, 9% on Sn", "1.14: down, filled, 65% on S, 34% on Sn"], "r²SCAN+rVV10 with spin–orbit coupling": ["0.14 (×2): filled", "0.18 (×3): filled", "0.26 (×2): filled", "1.08: filled", "1.12: filled"]}, "charge_correction_eV": 0.58, "nearest_atoms": ["C -0.84 0.49 0.68", "Sn -1.04 -1.62 0.33", "Sn 0.89 1.71 0.33", "Sn 2.52 -1.45 -0.34", "Sn -2.66 1.54 -0.08", "S -2.84 -0.59 -1.48", "S -0.91 2.75 -1.49", "S 2.57 2.61 -1.34", "S -0.97 -3.53 -1.34", "S -4.58 0.56 1.42", "S -2.77 3.68 1.42", "S 0.80 -2.71 1.60", "S 2.75 0.66 1.60", "S -2.93 -2.62 1.57", "S 0.80 3.85 1.57", "S 4.67 -0.33 -1.58", "S 2.62 -3.88 -1.58"], "next_states_found": [{"higher_by_eV": {"HSE06": 0.21}, "net_spin_μB": 1, "structure": "One C lies 0.69 Å inwards and 0.10 Å sideways from a site of S, with 3 Sn at 2.09 (×2) and 2.20 Å. A site of S is empty, and around it Sn–Sn is 3.67 and 3.75 (×2) Å, against 3.66 Å in the perfect sheet. The two sites are 3.59 Å apart."}]}, {"charge": -2, "method": "HSE06", "net_spin_μB": 0, "structure": "One C lies 0.61 Å inwards and 0.11 Å sideways from a site of S, with 3 Sn at 2.09 (×2) and 2.19 Å. A site of S is empty, and around it Sn–Sn is 3.58 (×2) and 3.63 Å, against 3.66 Å in the perfect sheet. The two sites are 3.59 Å apart. Of the host's atoms, these have drawn apart: S–Sn from 2.56 to 3.03 Å.", "Bader_charges_e": ["C -1.30"], "one_electron_levels_in_the_gap_eV": {"HSE06": ["0.14: filled, 91% on S, 8% on Sn", "0.19: filled, 92% on S, 7% on Sn", "0.35 (×2): filled, 86% on S, 8% on Sn, 6% on C", "1.04: filled, 56% on S, 26% on Sn, 18% on C", "1.40: filled, 44% on S, 37% on C, 20% on Sn"], "r²SCAN+rVV10 with spin–orbit coupling": ["0.16 (×2): filled", "0.23 (×2): filled", "0.37 (×4): filled", "1.06 (×2): filled", "1.40 (×2): filled"]}, "charge_correction_eV": 2.38, "nearest_atoms": ["C -0.87 0.50 0.89", "Sn 0.87 1.59 0.49", "Sn -0.94 -1.55 0.48", "Sn -2.52 1.46 -0.18", "Sn 2.56 -1.48 -0.27", "S -2.90 -0.59 -1.60", "S -0.94 2.80 -1.61", "S 2.55 2.53 -1.26", "S -0.92 -3.48 -1.26", "S -4.55 0.56 1.37", "S -2.76 3.66 1.37", "S -2.92 -2.61 1.56", "S 0.80 3.83 1.56", "S 0.86 -2.75 1.69", "S 2.82 0.62 1.69", "S 2.66 -3.90 -1.54", "S 4.71 -0.36 -1.54"]}], "lowest_neutral_shapes_of_the_search": [{"method": "r²SCAN+rVV10, roughly, in the small cell", "above_the_lowest_eV": 0.0, "net_spin_μB": 0, "structure": "One C lies 0.70 Å inwards and 0.08 Å sideways from a site of S, with 3 Sn at 2.10 (×2) and 2.22 Å. A site of S is empty, and around it Sn–Sn is 3.66 and 4.03 (×2) Å, against 3.66 Å in the perfect sheet. The two sites are 3.62 Å apart."}, {"method": "r²SCAN+rVV10, roughly, in the small cell", "above_the_lowest_eV": 0.33, "net_spin_μB": 0, "structure": "One Sn lies 0.21 Å beyond the sheet's outer plane of atoms, bridging two atoms, with 1 C at 2.47 Å and 2 S at 2.58 and 2.89 Å. One C lies 2.05 Å inwards and 0.76 Å sideways from a site of S, with 1 S at 1.79 Å and 3 Sn at 2.16, 2.18 and 2.47 Å. A site of Sn is empty, and around it S–S is 3.46, 3.51, 3.76 and 3.84 (×2) Å, against 3.61 and 3.66 Å in the perfect sheet. A site of S is empty, and around it Sn–Sn is 3.88 Å, against 3.66 Å in the perfect sheet. Of the host's atoms, these have drawn apart: S–Sn from 2.57 to 3.02 Å. The sheet bends by 0.2 Å across the cell."}], "the_same_neutral_atoms_as_another_defect": {"lower_by_eV": {"HSE06": 0.56, "r²SCAN+rVV10": 0.49}, "method": "HSE06", "net_spin_μB": 0, "structure": "One S lies 1.33 Å outwards and 0.35 Å sideways from a site of S, with 1 C at 1.58 Å. From it, that site's other neighbours are 3 Sn at 3.37, 3.52 and 3.66 Å. One C lies 0.18 Å inwards and 0.25 Å sideways from a site of S, with 1 S at 1.58 Å and 2 Sn at 2.26 and 2.31 Å. A site of S is empty, and around it Sn–Sn is 3.68, 3.83 and 3.87 Å, against 3.66 Å in the perfect sheet. A site of S is empty, and around it Sn–Sn is 3.68, 3.94 and 3.98 Å, against 3.66 Å in the perfect sheet. Of the host's atoms, these have drawn apart: S–Sn from 2.56 to 3.01 Å. The sheet bends by 0.5 Å across the cell."}, "run_times": ["r²SCAN+rVV10 single point in our DFT code (36 atoms): 12 s on 4 vCPUs (AMD EPYC).", "r²SCAN+rVV10 rough relaxations of the search, up to eight in turn, in our DFT code, 14 runs (35 atoms): 44 to 804 s each on 4 vCPUs (AMD EPYC 9755).", "relaxations with a learned potential, and not DFT (35 atoms): 11 s on one shared H100.", "r²SCAN+rVV10 single point in our DFT code, 7 runs (107 to 108 atoms): 27 to 133 s each on 16 vCPUs (AMD EPYC, AMD EPYC 9755).", "r²SCAN+rVV10 relaxation in our DFT code, 11 runs (107 atoms): 119 to 556 s each on 16 vCPUs (AMD EPYC 9755, Intel Xeon 6975P-C).", "HSE06 single point in our DFT code (108 atoms): 14 s on one H100.", "HSE06 relaxation in our DFT code, 20 runs (107 atoms): 12 to 42 s each on one H100.", "r²SCAN+rVV10 search for a lower electronic state in our DFT code, 6 runs (107 atoms): 195 to 326 s each on 16 vCPUs (AMD EPYC 9755, Intel Xeon 6975P-C).", "HSE06 search for a lower electronic state in our DFT code, 6 runs (107 atoms): 27 to 36 s each on one H100.", "screened hybrid single point in our DFT code (108 atoms): 26 s on one H200.", "screened hybrid single point with a search for a lower electronic state in our DFT code, 5 runs (107 atoms): 35 to 72 s each on one H100.", "rev-vdW-DF2 single point in our DFT code (108 atoms): 23 s on 16 vCPUs (AMD EPYC).", "rev-vdW-DF2 relaxation with a search for a lower electronic state in our DFT code, 5 runs (107 atoms): 120 to 296 s each on 16 vCPUs (AMD EPYC 9755).", "r²SCAN+rVV10 spin–orbit single point in our DFT code (108 atoms): 13 s on one H200.", "r²SCAN+rVV10 spin–orbit single point with a search for a lower electronic state in our DFT code, 5 runs (107 atoms): 11 to 28 s each on one H100."]}